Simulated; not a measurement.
{"formula": "LuGaO3", "space_group": "P6_3/mmc", "property": "infrared spectrum", "method": {"name": "r²SCAN, from the harmonic vibrations at Γ and the Born charges", "program": "dft", "known_error": "In our tests of r²SCAN on 200 measured infrared and Raman lines of 41 crystals, half of the frequencies were within 1.6% and nine in ten within 7%, soft ones worst, but no intensity was compared with a measurement."}, "notes": ["By symmetry, the optical modes are A1g + E1g + 3E2g, seen in Raman spectra alone; 3A2u + 3E1u, seen in infrared spectra alone; and 3B1g + 2B2u + 2E2u, seen in neither.", "Only a few kinds of bond are examined in naming a mode's motion, so it may also stretch others.", "The lines are at their harmonic, transverse frequencies. Stability away from Γ wasn't calculated. Intensities are areas, averaged over directions and for a mole of the formula as it's written. A relative one has the largest as 100, and is null where symmetry forbids the line. Brackets give the direction of the field that is absorbed. Only the main shares of the kinetic energy are given.", "The remaining notes are on the crystal's structure and ground state.", "Another structure of this formula, one from the Materials Project in space group P6_3cm, lies 23 meV per atom below the crystal.", "The gap in r²SCAN is typically 20 to 30% too narrow, by our tests."], "values": {"infrared_active_lines": 6, "strongest_line_cm-1": 338, "its_intensity_km_per_mol": 2151, "total_intensity_km_per_mol": 3568, "highest_polar_longitudinal_frequency_cm-1": 701, "lines": [{"frequency_cm-1": 75, "symmetry": "E2u", "relative_intensity": null, "raman_active": false, "kinetic_energy": "Lu 93%"}, {"frequency_cm-1": 105, "symmetry": "A2u (∥ c)", "relative_intensity": 17, "raman_active": false, "kinetic_energy": "O 57%, Lu 31%"}, {"frequency_cm-1": 117, "symmetry": "E2g", "relative_intensity": null, "raman_active": true, "kinetic_energy": "Ga 88%"}, {"frequency_cm-1": 127, "symmetry": "E1u (⊥ c)", "relative_intensity": 0, "raman_active": false, "kinetic_energy": "Ga 61%, Lu 33%"}, {"frequency_cm-1": 127, "symmetry": "B2u", "relative_intensity": null, "raman_active": false, "kinetic_energy": "Lu 96%"}, {"frequency_cm-1": 179, "symmetry": "B1g", "relative_intensity": null, "raman_active": false, "kinetic_energy": "Ga 65%, O 35%"}, {"frequency_cm-1": 338, "symmetry": "E1u (⊥ c)", "relative_intensity": 100, "raman_active": false, "kinetic_energy": "O 84%"}, {"frequency_cm-1": 351, "symmetry": "E2u", "relative_intensity": null, "raman_active": false, "kinetic_energy": "O 93%"}, {"frequency_cm-1": 360, "symmetry": "A2u (∥ c)", "relative_intensity": 16, "raman_active": false, "kinetic_energy": "Ga 59%, O 33%"}, {"frequency_cm-1": 413, "symmetry": "E2g", "relative_intensity": null, "raman_active": true, "kinetic_energy": "O 91%", "motion": "stretches Ga–O"}, {"frequency_cm-1": 429, "symmetry": "B1g", "relative_intensity": null, "raman_active": false, "kinetic_energy": "O 79%, Ga 21%"}, {"frequency_cm-1": 446, "symmetry": "E1g", "relative_intensity": null, "raman_active": true, "kinetic_energy": "O 100%"}, {"frequency_cm-1": 471, "symmetry": "E1u (⊥ c)", "relative_intensity": 9, "raman_active": false, "kinetic_energy": "O 93%", "motion": "stretches Ga–O"}, {"frequency_cm-1": 489, "symmetry": "E2g", "relative_intensity": null, "raman_active": true, "kinetic_energy": "O 96%", "motion": "stretches Ga–O"}, {"frequency_cm-1": 562, "symmetry": "A2u (∥ c)", "relative_intensity": 23, "raman_active": false, "kinetic_energy": "O 93%", "motion": "stretches Ga–O"}, {"frequency_cm-1": 654, "symmetry": "B2u", "relative_intensity": null, "raman_active": false, "kinetic_energy": "O 96%", "motion": "stretches Ga–O"}, {"frequency_cm-1": 674, "symmetry": "A1g", "relative_intensity": null, "raman_active": true, "kinetic_energy": "O 100%", "motion": "stretches Ga–O"}, {"frequency_cm-1": 719, "symmetry": "B1g", "relative_intensity": null, "raman_active": false, "kinetic_energy": "O 86%", "motion": "stretches Ga–O"}]}, "structure": {"cell": {"a": 3.432, "c": 11.675}, "sites": [["Lu", "2a", 0, 0, 0], ["Ga", "2c", "1/3", "2/3", 0.25], ["O", "2b", 0, 0, 0.25], ["O", "4f", "1/3", "2/3", 0.087]], "relaxed_in": "r²SCAN", "starting_structure": "a calculated one from the Alexandria database"}, "ground_state": {"method": "r²SCAN", "program": "dft", "energy_above_hull_meV_per_atom": 36, "magnetic_order": "none"}, "notes_on_the_results": {"notes": ["The Born charges, as means over directions and each element's atoms, are 3.81 for Lu, 3.10 for Ga and −2.30 for O."]}, "run_times": {"this_property": ["r²SCAN DFPT Γ-point phonons, permittivity and Born charges with their ground state (10 atoms, 98 k-points, further k-points of its own for the field's response): 19 s on 16 vCPUs (AMD EPYC)."]}}